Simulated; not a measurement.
{"title": "Further dissociation, on bare amorphous InGaZnO₄: first AlMe₃ monomer dissociates at its bond to Me; and in this step the fragment gives Me to the face", "sort": "further dissociation", "process": "Steps of this sort occur in chemical vapour and atomic layer deposition. These molecules and this surface are one of many combinations that were calculated for comparison, and need not be a working process.", "equation": "AlMe₂* → AlMe* + Me*", "notation": "A star marks what is bound to the surface. Me is methyl.", "surface": "bare amorphous InGaZnO₄, carrying the product of AlMe₃ → AlMe₂* + Me*. Its Al atom is bonded to two O of the face's own", "molecules": ["AlMe₃, trimethylaluminium (TMA)"], "series": [{"series": "on several surfaces: first AlMe₃ monomer dissociates at its bond to Me; and in this step the fragment gives Me to the face", "what_changes": "the surface", "here": "bare amorphous InGaZnO₄"}, {"series": "on bare amorphous InGaZnO₄: AlMe₃ monomer loses one Me after another, the first as it arrives from the gas", "what_changes": "the number of ligands already lost", "here": 1}], "method": {"slab": "The slab was cut from a glass that the learned potential PET-MAD-S 1.6 quenched from the melt, and that r²SCAN+rVV10 relaxed to zero stress. Its lower part is held, and carries three split water molecules. That potential placed the water, and annealed the slab, and r²SCAN+rVV10 then chose among several forms. This is one patch of 1.2 nm² of one glass, whose sites differ from each other and from other patches'. For this record DFT relaxed all but the 49 held atoms of the slab's 106 (AlGa₁₂In₁₂Zn₁₂C₃H₁₅O₅₁), in a periodic cell of 10.83 by 10.76 Å at 88° (1.16 nm²) that is 27.5 Å high.", "dft": "Plane-wave PAW DFT in our DFT code, with a cutoff of 540 eV (around which the plane waves fade out), the Γ point alone, Gaussian smearing of 0.01 eV and a dipole correction. Structures were converged on r²SCAN+rVV10's own forces, to 0.03 eV/Å unless a doubt says otherwise, by our optimiser, in which a learned potential only chooses the next point. Each energy is then a single point with a search for lower electronic states, magnetic ones included. The values in HSE06-D3(BJ), rev-vdW-DF2, RPBE and ωB97M-V are such single points on r²SCAN+rVV10's structures, and not those methods' own minima or saddles. RPBE has no dispersion term, so can put a state that dispersion binds, as it does a large adsorbed molecule, far too high.", "search": "Paths were searched with the potential PET-MAD (PET-MAD-S 1.6, learned from r²SCAN without spin), with D3(BJ) added. From 12 choices of reacting atoms it relaxed 221 poses with the bonds half made, tried to climb from 33 of them to saddles, and drove the bonds from 20 other starts, and found 21 paths, repeats included. The choices were of these sorts: towards a Zn atom bonded to three O, with the Al brought to an O atom bonded to two In and one Zn; towards a Zn atom bonded to three O, with the Al brought to an O atom bonded to one Ga, one In and one Zn; towards a Zn atom bonded to four O, with the Al brought to an O atom bonded to two In and one Zn; towards a Zn atom bonded to four O, with the Al brought to an O atom bonded to one Ga, one In and one Zn; towards a Ga atom bonded to four O, with the Al brought to an O atom bonded to two In and one Zn; towards a Ga atom bonded to four O, with the Al brought to an O atom bonded to one Ga, one In and one Zn; towards an In atom bonded to four O, with the Al brought to an O atom bonded to two In and one Zn; towards an In atom bonded to four O, with the Al brought to an O atom bonded to one Ga, one In and one Zn. A second learned potential made 174 further searches for saddles. The path that is given began as the second potential's proposal. 7 of the lowest paths were then tried in DFT. The record gives one that runs downhill from the gas if there is one, and otherwise the lowest, preferring those without side reactions. Each saddle has a negative curvature in DFT, and was followed down on both sides. A lower path, or another reaction altogether, may exist.", "zero_point_terms": "They are harmonic, from the vibrations of 18 atoms at and around the reacting bonds, with all the others held. Each is for r²SCAN+rVV10's own states, and needn't suit a method whose value is between others.", "warnings": "The optimiser's points go through the program's interface for dynamics, which can warn of a trajectory's energy whenever the search jumps to an unrelated structure. A real change of electronic state at a given structure shows against its single point, and is then listed as a doubt."}, "known_errors": ["This sort of step hasn't been checked against measurements. Where 17 of our saddles' energies from the gas were set against experiments, mostly for small molecules on silicon and metals, r²SCAN+rVV10 was off by 0.38 eV on average (70% of their mean size), and too low in 16. On the same structures the error was 0.30 eV (55%) in rev-vdW-DF2, 0.28 eV (51%) in RPBE.", "In 97 random steps of this kind, searched with one potential, a second search with twice the tries found a path more than 0.1 eV lower, or one with no barrier, in 16, where barriers averaged 0.9 eV. Three slower ones hadn't ended, and neither search can find a mechanism that wasn't among its routes.", "On our structures, mostly of non-metals, VASP's single points repeated 133 of r²SCAN+rVV10's barriers to 0.008 eV on average (1% of their mean size), and 159 reaction energies to 0.012 eV (1%). A finer k-mesh moved such values by under 0.01 eV on average (under 1%), and by 0.17 eV at most.", "Energies are electronic ones, extrapolated to no smearing, with no zero-point, thermal or entropy terms and no spin–orbit coupling. They hold for this slab and coverage, and the slab's size wasn't varied for this case."], "reacting_bonds": {"site_and_mechanism": "towards a Zn atom bonded to three O, with the Al brought to an O atom bonded to one Ga, one In and one Zn (as the search began, since a pair that it drew together doesn't meet on the path)", "bonds_to_form": ["C99–Zn73"], "bonds_to_break": ["Al94–C99"], "pairs_that_the_search_drew_together": ["Al94–O71"]}, "outcome": "Two saddles were found on the path.", "values": [{"quantity": "barrier", "definition": "The energy of saddle 1 less that of the surface before the step. It's the path's largest rise from a minimum to a later saddle.", "eV": {"r²SCAN+rVV10": 0.33, "HSE06-D3(BJ)": 0.36, "rev-vdW-DF2": 0.31, "RPBE": 0.23, "ωB97M-V": 0.33}, "agreement": "The slab's 4 methods with dispersion span 0.05 eV, or 15% of r²SCAN+rVV10's value.", "zero_point_term_to_add_eV": {"r²SCAN+rVV10": -0.03}}, {"quantity": "reverse barrier", "definition": "The energy of saddle 1 less that of the path's end. It's the largest such rise on the way back from the path's end.", "eV": {"r²SCAN+rVV10": 0.83, "HSE06-D3(BJ)": 0.88, "rev-vdW-DF2": 0.92, "RPBE": 1.06, "ωB97M-V": 0.89}, "agreement": "The slab's 4 methods with dispersion span 0.09 eV, or 11% of r²SCAN+rVV10's value.", "zero_point_term_to_add_eV": {"r²SCAN+rVV10": -0.03}}, {"quantity": "reaction energy", "definition": "The energy of the path's end less that of the surface before the step. It's negative where the step releases energy. The product is the minimum in which this path ends, and may not be the lowest.", "eV": {"r²SCAN+rVV10": -0.5, "HSE06-D3(BJ)": -0.52, "rev-vdW-DF2": -0.61, "RPBE": -0.83, "ωB97M-V": -0.56}, "agreement": "The slab's 4 methods with dispersion agree on the sign, and span 0.11 eV, or 22% of r²SCAN+rVV10's value. RPBE, without dispersion, has the same sign as r²SCAN+rVV10.", "zero_point_term_to_add_eV": {"r²SCAN+rVV10": 0.0}}], "rate_constants": {"about": "log₁₀ of rates in s⁻¹ over one saddle at one site, by harmonic transition-state theory. Each takes its method's energies, and r²SCAN+rVV10's quantum vibrations of the atoms that the zero-point terms cover, with those under 50 cm⁻¹ raised to that. The spread is that of the methods with dispersion. It isn't the whole error, since tunnelling, other paths, anharmonic motion and the other atoms' entropy are left out. None is given where a barrier is too low for the theory, or from a molecule that the method binds by under 3kT. They haven't been checked against measurements, and aren't rates of growth or etching.", "tables": [{"of": "From the surface before the step over saddle 1.", "rates": [{"celsius": 100, "log10_per_second": {"r²SCAN+rVV10": 8.5, "HSE06-D3(BJ)": 8.2, "rev-vdW-DF2": 8.8, "RPBE": 9.9, "ωB97M-V": 8.4}, "spread_in_decades": 0.6}, {"celsius": 200, "log10_per_second": {"r²SCAN+rVV10": 9.4, "HSE06-D3(BJ)": 9.1, "rev-vdW-DF2": 9.6, "RPBE": 10.5, "ωB97M-V": 9.4}, "spread_in_decades": 0.5}, {"celsius": 300, "log10_per_second": {"r²SCAN+rVV10": 10.0, "HSE06-D3(BJ)": 9.8, "rev-vdW-DF2": 10.2, "RPBE": 10.9, "ωB97M-V": 9.9}, "spread_in_decades": 0.4}, {"celsius": 400, "log10_per_second": {"r²SCAN+rVV10": 10.4, "HSE06-D3(BJ)": 10.2, "rev-vdW-DF2": 10.6, "RPBE": 11.2, "ωB97M-V": 10.4}, "spread_in_decades": 0.4}]}, {"of": "Backwards from the path's end over saddle 1.", "rates": [{"celsius": 100, "log10_per_second": {"r²SCAN+rVV10": 0.8, "HSE06-D3(BJ)": 0.2, "rev-vdW-DF2": -0.4, "RPBE": -2.2, "ωB97M-V": 0.0}, "spread_in_decades": 1.2}, {"celsius": 200, "log10_per_second": {"r²SCAN+rVV10": 3.1, "HSE06-D3(BJ)": 2.6, "rev-vdW-DF2": 2.2, "RPBE": 0.7, "ωB97M-V": 2.5}, "spread_in_decades": 0.9}, {"celsius": 300, "log10_per_second": {"r²SCAN+rVV10": 4.6, "HSE06-D3(BJ)": 4.2, "rev-vdW-DF2": 3.8, "RPBE": 2.6, "ωB97M-V": 4.1}, "spread_in_decades": 0.8}, {"celsius": 400, "log10_per_second": {"r²SCAN+rVV10": 5.7, "HSE06-D3(BJ)": 5.3, "rev-vdW-DF2": 5.0, "RPBE": 4.0, "ωB97M-V": 5.2}, "spread_in_decades": 0.7}]}]}, "notes": ["A separate search over sites and conformers found no product of this equation alone that lies more than 0.05 eV below this path's."], "states": {"about": "All of these are r²SCAN+rVV10's, unless a key names another method. An atom's number is its place in the cell, and a bonded neighbour is any atom within about 1.3 times the sum of the covalent radii, which at a saddle can be a mere contact. Energies count from the surface before the step, with any arriving gas far away. An imaginary wavenumber is from DFT's curvature along a direction that the optimiser's model gave, so its size is a lower limit. A slab's gap and edges are those of the whole thin slab at its k-points, surface states and underside included, so they aren't the material's own. The dipole is the whole cell's, and is positive where its positive end is on top.", "in_order": [{"state": "the surface before the step", "is": "a minimum", "energy_eV": 0.0, "lengths_Å": {"C99–Zn73": 3.66, "Al94–C99": 1.96, "Al94–O71": 4.63}, "bonded_neighbours_Å": {"O71": "Ga83 1.83, Zn62 1.87, In59 2.15", "Zn73": "O69 1.80, O61 1.85, O80 2.02", "Al94": "O66 1.76, O61 1.87, C99 1.96, C103 2.00", "C99": "H100 1.09, H101 1.10, H102 1.10, Al94 1.96"}, "bader_charges_e": {"O71": -1.27, "Zn73": 1.29, "Al94": 2.47, "C99": -0.73}, "gap_eV": {"r²SCAN+rVV10": 1.48, "HSE06-D3(BJ)": 2.35}, "band_edges_from_the_vacuum_eV": {"r²SCAN+rVV10": {"highest_filled": -6.43, "lowest_empty": -4.95}, "HSE06-D3(BJ)": {"highest_filled": -7.03, "lowest_empty": -4.68}}, "dipole_e_Å": -0.99}, {"state": "the path's start", "is": "a minimum", "energy_eV": 0.0, "lengths_Å": {"C99–Zn73": 3.64, "Al94–C99": 1.96, "Al94–O71": 4.63}}, {"state": "saddle 1", "is": "a saddle", "energy_eV": 0.33, "lengths_Å": {"C99–Zn73": 2.35, "Al94–C99": 2.06, "Al94–O71": 4.51}, "angles_deg": {"Al94–C99–Zn73": 78}, "imaginary_wavenumber_per_cm": 92, "bonded_neighbours_Å": {"O71": "Ga83 1.85, Zn62 1.88, In59 2.14", "Zn73": "O69 1.81, O61 1.87, C99 2.35", "Al94": "O66 1.73, O61 1.84, C103 1.98, C99 2.06", "C99": "H101 1.10, H100 1.10, H102 1.10, Al94 2.06, Zn73 2.35"}, "bader_charges_e": {"O71": -1.28, "Zn73": 1.28, "Al94": 2.49, "C99": -0.76}, "gap_eV": {"r²SCAN+rVV10": 1.91, "HSE06-D3(BJ)": 2.85}, "dipole_e_Å": -0.78, "other_bonds_since_the_reactants": "Zn60–O66 and Zn73–O80 parted"}, {"state": "intermediate 1", "is": "a minimum", "energy_eV": 0.18, "lengths_Å": {"C99–Zn73": 2.01, "Al94–C99": 2.36, "Al94–O71": 4.4}, "other_bonds_since_the_reactants": "Zn60–O66 and Zn73–O80 parted"}, {"state": "saddle 2", "is": "a saddle", "energy_eV": 0.27, "lengths_Å": {"C99–Zn73": 1.94, "Al94–C99": 3.13, "Al94–O71": 4.18}, "angles_deg": {"Al94–C99–Zn73": 77}, "imaginary_wavenumber_per_cm": 35, "bonded_neighbours_Å": {"O71": "Ga83 1.84, Zn62 1.88, In59 2.12", "Zn73": "O69 1.86, O61 2.25, C99 1.94", "Al94": "O66 1.69, O61 1.76, C103 1.94", "C99": "H101 1.09, H100 1.09, H102 1.10, Zn73 1.94"}, "bader_charges_e": {"O71": -1.29, "Zn73": 1.07, "Al94": 2.46, "C99": -0.35}, "gap_eV": {"r²SCAN+rVV10": 1.94, "HSE06-D3(BJ)": 3.02}, "dipole_e_Å": -0.76, "other_bonds_since_the_reactants": "Zn60–O66, O61–Zn73 and Zn73–O80 parted"}, {"state": "the path's end", "is": "a minimum", "energy_eV": -0.5, "lengths_Å": {"C99–Zn73": 2.22, "Al94–C99": 5.42, "Al94–O71": 4.18}, "bonded_neighbours_Å": {"O71": "Ga83 1.83, Zn62 1.94, In59 2.08", "Zn73": "O69 1.90, O80 1.91, O67 2.06, C99 2.22", "Al94": "O66 1.69, O61 1.72, C103 1.94", "C99": "H100 1.09, H102 1.10, H101 1.10, Zn62 2.04, Zn73 2.22"}, "bader_charges_e": {"O71": -1.3, "Zn73": 1.24, "Al94": 2.46, "C99": -0.49}, "gap_eV": {"r²SCAN+rVV10": 1.78, "HSE06-D3(BJ)": 2.81}, "dipole_e_Å": -0.87, "other_bonds_since_the_reactants": "Zn62–C99 and O67–Zn73 formed, and Ga58–O67, Zn60–O66, O61–Zn73 and Zn62–O80 parted"}]}, "structures": {"about": "Positions in Å of the reacting groups and the atoms that hold them, with the vacuum along +z. The slab is periodic in its plane, so two bonded atoms may be printed a cell apart. The minima and saddles are r²SCAN+rVV10's.", "the path's start": "In59 6.64 11.95 13.63; O61 2.30 8.78 15.76; Zn62 9.17 10.82 15.36; O66 4.89 8.86 16.24; O67 7.77 7.81 15.08; O69 -0.54 6.81 16.47; O71 7.31 10.72 15.27; Zn73 0.60 8.07 15.89; O80 -0.26 9.57 14.86; Ga83 6.46 9.11 15.40; Al94 3.43 9.10 17.21; C99 3.05 7.76 18.57; H100 3.17 6.73 18.19; H101 2.03 7.83 18.97; H102 3.71 7.84 19.44; C103 3.13 11.04 17.59", "saddle 1": "In59 6.70 11.96 13.65; O61 2.64 8.87 15.64; Zn62 9.25 10.84 15.36; O66 5.26 8.85 16.77; O67 7.86 7.82 15.09; O69 -0.21 6.81 16.34; O71 7.38 10.70 15.24; Zn73 1.26 7.85 16.39; O80 -0.20 9.58 14.88; Ga83 6.54 9.08 15.55; Al94 3.61 9.15 17.18; C99 2.61 7.74 18.31; H100 2.59 6.67 18.09; H101 1.69 7.99 18.87; H102 3.38 7.80 19.10; C103 3.18 11.01 17.74", "saddle 2": "In59 6.75 12.02 13.61; O61 2.79 8.94 15.84; Zn62 9.34 10.96 15.35; O66 5.50 9.16 16.84; O67 7.92 7.86 15.02; O69 -0.09 6.90 15.94; O71 7.48 10.76 15.14; Zn73 1.08 7.95 16.92; O80 -0.20 9.62 14.88; Ga83 6.66 9.16 15.48; Al94 3.90 9.66 17.00; C99 1.61 8.40 18.73; H100 1.13 7.70 19.41; H101 1.33 9.41 19.02; H102 2.69 8.29 18.90; C103 3.35 11.23 18.00", "the path's end": "In59 6.82 12.00 13.60; O61 3.18 9.25 15.87; Zn62 9.33 11.01 15.99; O66 5.84 9.45 17.00; O67 8.17 7.89 15.44; O69 -0.67 6.80 16.90; O71 7.72 10.69 14.96; Zn73 -0.86 8.54 16.18; O80 0.01 9.52 14.79; Ga83 6.85 9.19 15.55; Al94 4.21 9.90 17.09; C99 -1.25 10.04 17.77; H100 -2.17 9.64 18.19; H101 -1.09 11.02 18.22; H102 -0.41 9.46 18.18; C103 3.47 11.14 18.38"}, "run_times": ["search for the lowest product with the learned potential PET-MAD and D3(BJ), 2 runs (106 atoms): 563 to 806 s each on 16 vCPUs (AMD EPYC).", "first guesses at the step's saddles with the learned potential PET-MAD and D3(BJ), 2 runs (106 atoms): 421 to 765 s each on 16 vCPUs (AMD EPYC).", "relaxations with a learned potential, and not DFT, 2 runs (106 atoms): 29 to 58 s each on one shared H100.", "checks of the proposed structures with the learned potential PET-MAD and D3(BJ), 3 runs (106 atoms): 21 to 132 s each on 8 vCPUs (AMD EPYC).", "r²SCAN+rVV10 relaxation in our DFT code, with the learned potential PET-MAD choosing the steps, 10 runs (93 to 106 atoms): 35 to 389 s each on 16 vCPUs (AMD EPYC, Intel Xeon).", "r²SCAN+rVV10 single point in our DFT code, with a search for lower electronic states, 15 runs (93 to 106 atoms): 49 to 299 s each on 16 vCPUs (AMD EPYC, Intel Xeon).", "r²SCAN+rVV10 relaxation of a molecule in our DFT code, with the learned potential PET-MAD choosing the steps (13 atoms): 27 s on 8 vCPUs (AMD EPYC).", "r²SCAN+rVV10 single point of a molecule in our DFT code, with a search for lower electronic states (13 atoms): 34 s on 8 vCPUs (AMD EPYC).", "search for the step's paths with the learned potential PET-MAD and D3(BJ) (106 atoms): 5,471 s on 16 vCPUs (AMD EPYC).", "searches for saddles and their ends with a learned potential, and not DFT, 3 runs (106 atoms): 24 to 279 s each on one shared H100.", "turning groups about their bonds, with no energies: 3 s on 4 vCPUs (Intel Xeon).", "r²SCAN+rVV10 search for saddles and their ends in our DFT code, with the learned potential PET-MAD choosing the steps (106 atoms): 4,339 s on 16 vCPUs (AMD EPYC).", "rev-vdW-DF2 single point in our DFT code, with a search for lower electronic states (106 atoms): 99 s on 16 vCPUs (Intel Xeon).", "RPBE single point in our DFT code, with a search for lower electronic states (106 atoms): 29 s on 16 vCPUs (AMD EPYC).", "HSE06-D3(BJ) single point in our DFT code, with a search for lower electronic states (106 atoms): 29 s on one H100.", "ωB97M-V single point in our DFT code, with a search for lower electronic states (106 atoms): 29 s on one H100.", "rev-vdW-DF2 single points on 3 structures in our DFT code, with a search for lower electronic states (106 atoms): 188 s on 16 vCPUs (Intel Xeon).", "RPBE single points on 3 structures in our DFT code, with a search for lower electronic states (106 atoms): 98 s on 16 vCPUs (AMD EPYC).", "HSE06-D3(BJ) single points on 3 structures in our DFT code, with a search for lower electronic states (106 atoms): 44 s on one H100.", "ωB97M-V single points on 3 structures in our DFT code, with a search for lower electronic states (106 atoms): 73 s on one H100.", "r²SCAN+rVV10 force constants by finite differences in our DFT code, 4 runs (106 atoms): 737 to 2,011 s each on 16 vCPUs (AMD EPYC, Intel Xeon)."]}